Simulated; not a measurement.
{"formula": "Ti3O5(OH)2", "space_group": "C2/m", "property": "relaxed structure and ground state", "method": {"name": "BEEF-vdW", "program": "VASP 6.6.1", "in_general": "The crystal is relaxed with density functional theory in VASP, a plane-wave PAW code, using BEEF-vdW, a nonlocal van der Waals functional that was trained on molecules, solids and surfaces, with spin. DFT starts from a learned potential's guess (PET-MAD or PET-OMat) where that lies near the starting structure, and from the starting structure too where the guess goes far. A few collinear magnetic orders are tried wherever a moment survives, and the relaxation keeps the starting symmetry unless such an order lowers it. All this is at 0 K, for perfectly ordered crystals, without zero-point energy, spin–orbit coupling or a Hubbard U. VASP gives the energies, forces and stresses, and our own optimiser moves the atoms and the cell, with the stress corrected for the finite cutoff."}, "structure": {"cell": {"a": 16.531, "b": 3.754, "c": 9.613, "beta": 98.8}, "sites": [["Ti", "4i", 0.1277, 0, 0.3473], ["Ti", "4i", 0.1758, 0, 0.0105], ["Ti", "4i", 0.2277, 0, 0.7124], ["O", "4i", 0.0213, 0, 0.356], ["O", "4i", 0.0859, 0, 0.1161], ["O", "4i", 0.1364, 0, 0.8299], ["O", "4i", 0.1709, 0, 0.5433], ["O", "4i", 0.241, 0, 0.249], ["O", "4i", 0.2922, 0, 0.9569], ["O", "4i", 0.3427, 0, 0.6691], ["H", "4i", 0.0273, 0, 0.0987], ["H", "4i", 0.0345, 0, 0.6929]], "relaxed_in": "BEEF-vdW", "starting_structure": "a calculated one from the Materials Project", "before_relaxation": {"space_group": "C2/m", "cell": {"a": 16.74, "b": 3.778, "c": 9.507, "beta": 100.28}, "sites": [["Ti", "4i", 0.1271, 0, 0.3397], ["Ti", "4i", 0.1771, 0, 0.007], ["Ti", "4i", 0.2311, 0, 0.7113], ["O", "4i", 0.0217, 0, 0.3448], ["O", "4i", 0.0868, 0, 0.1059], ["O", "4i", 0.1393, 0, 0.8204], ["O", "4i", 0.1746, 0, 0.5368], ["O", "4i", 0.2386, 0, 0.2476], ["O", "4i", 0.2925, 0, 0.9601], ["O", "4i", 0.3452, 0, 0.6755], ["H", "4i", 0.0282, 0, 0.0948], ["H", "4i", 0.037, 0, 0.6942]]}}, "values": {"volume_Å3_per_atom": 12.28, "density_g_per_cm3": 2.9, "formation_energy_eV_per_atom": -2.462, "band_gap_eV": 3.1, "least_direct_gap_eV": 3.18, "magnetic_order": "none"}, "notes_on_the_results": {"notes": ["Relaxed Ti₃O₅(OH)₂: space group C2/m, 24 atoms in the primitive cell, 12.28 Å³ per atom, 2.90 g/cm³", "Neighbours: Ti1 has 6 O (4 at 1.77 to 1.95 and 2 at 2.22 Å) [TiO₆ octahedron, uneven bonds, angles 74 to 105°]. Ti2 has 6 O (5 at 1.76 to 2.07 and 1 at 2.38 Å) [TiO₆ octahedron, uneven bonds, angles 76 to 109°]. Ti3 has 6 O (1 at 1.75, 4 at 1.97 to 2.02 and 1 at 2.43 Å) [TiO₆ octahedron, uneven bonds, angles 73 to 105°]. O1 has 1 H at 0.97 Å and 1 Ti at 1.77 Å. O2 has 1 H at 0.96 Å and 2 Ti at 1.92 and 2.22 Å (Ti–O–Ti 112°). O3 has 2 Ti at 1.76 and 2.02 Å (111° apart). O4 has 2 Ti at 1.75 and 1.91 Å (170° apart). O5 has 4 Ti (2 at 1.97, 1 at 2.22 and 1 at 2.38 Å, the nearest two 145° apart). O6 has 4 Ti (2 at 1.96, 1 at 2.07 and 1 at 2.43 Å). O7 has 3 Ti (2 at 1.95 and 1 at 2.01 Å). H1 has 1 O at 0.96 Å, and faces 1 O at 2.57 Å (O–H···O 137°). H2 has 1 O at 0.97 Å, and faces 1 O at 1.97 Å (O–H···O 167°). The shortest Ti–Ti distance is 3.11 Å.", "The strongest bonds, judged by their lengths, form layers, and the shortest contact between those is O–H at 1.97 Å. Between atoms other than H it is O–O at 2.93 Å.", "DFT ends in this structure both from the starting structure and from a learned potential's guess.", "Formation energy: −2.462 eV per atom, from hcp Ti (space group P6_3/mmc), O₂ molecules and H₂ molecules.", "Magnetism: no moments survive from a start with parallel spins.", "Band gap (BEEF-vdW): 3.10 eV, indirect, from a point near k = (0.86, 0.35, −0.06) to Γ. The least direct gap is 3.18 eV, at the zone-boundary point k = (0, 0, 0.5). Here k is in the reciprocal axes of the conventional cell."]}, "run_times": {"this_calculation": ["VASP, BEEF-vdW single point, 2 runs (24 atoms, 25 k-points, spin-polarised, light settings): 1.8 to 1.9 min each on 32 vCPUs (AMD EPYC).", "The learned potential PET-OMat, finite-difference Hessian to precondition DFT's relaxation, 3 runs (24 atoms): 10 to 12 s each on 4 vCPUs, summing to 33 s.", "VASP, BEEF-vdW relaxation, 3 runs (24 atoms): from 4.4 min (25 k-points, 6 steps) to 7.1 min (81 k-points, 3 steps) on 32 vCPUs (Intel Xeon), summing to 16 min.", "VASP, BEEF-vdW single point with band energies (24 atoms, 36 k-points, bands at 95 k-points): 14 min on 32 vCPUs (AMD EPYC).", "Together these used 18 vCPU-hours."]}}